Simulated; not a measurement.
{"formula": "Sr5CaAs4", "space_group": "Immm", "property": "band gap", "method": {"name": "HSE06, without phonons or spin–orbit coupling, but for the values that name the coupling", "program": "dft", "known_error": "In our tests on 27 semiconductors to which it gave under 1 eV, HSE06 missed the measured gap by 0.2 eV on average."}, "notes": ["The change that spin–orbit coupling makes to the gap is from HSE06 made self-consistent with it.", "Coordinates of k are in the reciprocal axes of the conventional cell."], "caution": "Some of these results are doubtful; see the notes after them.", "values": {"band_gap_eV": 0.14, "gap_type": "direct", "valence_top_at": "Γ", "conduction_bottom_at": "Γ", "least_direct_gap_eV": 0.14, "band_gap_with_spin_orbit_eV": 0.13, "least_direct_gap_with_spin_orbit_eV": 0.13}, "structure": {"cell": {"a": 4.536, "b": 8.452, "c": 18.217}, "sites": [["Sr", "2a", 0, 0, 0], ["Sr", "8l", 0, 0.2264, 0.3351], ["Ca", "2d", 0.5, 0, 0.5], ["As", "4h", 0, 0.2451, 0.5], ["As", "4j", 0.5, 0, 0.2851]], "relaxed_in": "r²SCAN+rVV10", "starting_structure": "a calculated one from the Alexandria database"}, "ground_state": {"method": "r²SCAN+rVV10", "program": "dft", "energy_above_hull_meV_per_atom": 112, "band_gap_eV": 0.0, "magnetic_order": "none"}, "notes_on_the_results": {"notes": ["The valence bands are as high at the zone-boundary point k = (0, 0, 1), to within 0.01 eV.", "In so narrow a gap the coupling may have inverted the bands, which this calculation doesn't check.", "The remaining notes are on the crystal's structure and ground state.", "The ground state's bands, in r²SCAN+rVV10, touch or overlap only slightly, and that functional can close a real gap."]}, "run_times": {"this_property": ["HSE06 single point with band energies, 2 runs (10 atoms, 48 k-points): 31 s (bands at 3 k-points) and 36 s (bands at 4 k-points) on 16 vCPUs (AMD EPYC).", "HSE06 single point with band energies, 7 runs (10 atoms): from 14 s (15 k-points, bands at 4 k-points) to 25 s (48 k-points, bands at 4 k-points) on 16 vCPUs (AMD EPYC), summing to 2.3 min.", "r²SCAN+SOC single point with band energies (10 atoms, 80 k-points, with a search for the band edges over many further k-points): 40 s on 16 vCPUs (AMD EPYC).", "HSE06+SOC single point with band energies, 3 runs (10 atoms, 36 k-points): from 76 s (bands at 1 k-point) to 1.8 min (bands at 5 k-points) on 32 vCPUs (AMD EPYC), summing to 4.8 min.", "r²SCAN single point, 2 runs (10 atoms): 9 s (36 k-points) and 30 s (288 k-points) on 4 vCPUs (AMD EPYC).", "r²SCAN single point with band energies, 2 runs (10 atoms, 135 k-points): 11 s (bands at 136 k-points) and 21 s (bands at 371 k-points) on 16 vCPUs (AMD EPYC).", "r²SCAN single point with band energies (10 atoms, 135 k-points, bands at 23 k-points): 21 s on 4 vCPUs (AMD EPYC).", "Together these used 3.9 vCPU-hours."]}}